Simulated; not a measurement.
{"formula": "La2Ti3O9", "space_group": "P2_1", "property": "orbital make-up of the electronic states", "method": {"name": "r²SCAN, with Löwdin's projections of the states", "program": "our DFT code", "known_error": "In our tests on 61 crystals, our DFT code and VASP agreed within 0.05 eV on a centre and 1 point on a share nine times in ten, but another choice of orbitals often changes a share by 10 to 60% of itself, and typically moves a centre by 0.1 eV, or by 0.3 for an early metal's d and 0.7 for a metal's p."}, "notes": ["Our DFT code projects the states on free atoms' orbitals, made orthogonal by Löwdin's method, and our own script averages over energy, so counts and shares are approximate.", "A shell's centre is the mean energy of the middle 80% of its filled states, over all its element's atoms, and its marks are the means around their 10% and 90% points. Its count includes its share of the bonds, so a formally empty shell has one too.", "What a shell has below the lowest energy that is counted, as in the 2s bands of N, O and F, is left out, so its count can be short.", "Energies are from the valence-band top, and states are counted down to −12 eV. A shell may have gaps between its marks, so its centre is a mean and needn't be a level. Weight in a distant band can pull a mark far out, and the centre too.", "The shares of the highest filled and the lowest empty state are means over any states that are degenerate with them. Those within 0.3 eV can differ, since a flatter band nearby can outweigh that state.", "The rest of the states lies in shells that aren't named, such as most elements' outer s, or in no orbital, as between the atoms. Most metals' empty p shells aren't projected on, so their neighbours' counts and shares take in part of that weight.", "The d shell of La is wide enough to take in part of the neighbours' states, so its weight in the filled states can be too high.", "The f shell of La is empty in the free atom, so its count is mixed in from other states, and its weight in the filled states depends much on the projection.", "The remaining notes are on the crystal's structure and ground state.", "In a wide-gap oxide of Ti, V, Nb, Ta, Mo or W, the gap in r²SCAN is typically 0 to 15% below the measured edge of absorption, by our tests."], "caution": "The crystal's structure or ground state is in some doubt; see the notes after the results.", "structure": {"cell": {"a": 8.482, "b": 5.816, "c": 8.754, "beta": 113.81}, "sites": [["La", "2a", 0.2022, 0, 0.0852], ["La", "2a", 0.1789, 0.5115, 0.7419], ["Ti", "2a", 0.0988, 0.4643, 0.3055], ["Ti", "2a", 0.4737, 0.9357, 0.8146], ["Ti", "2a", 0.4956, 0.7334, 0.4771], ["O", "2a", 0.0048, 0.2453, 0.1458], ["O", "2a", 0.0085, 0.724, 0.1933], ["O", "2a", 0.0263, 0.3773, 0.458], ["O", "2a", 0.3126, 0.3708, 0.0311], ["O", "2a", 0.3275, 0.8671, 0.908], ["O", "2a", 0.3466, 0.9755, 0.3924], ["O", "2a", 0.3423, 0.4632, 0.3785], ["O", "2a", 0.4073, 0.7038, 0.6655], ["O", "2a", 0.4345, 0.2205, 0.7035]], "relaxed_in": "r²SCAN", "starting_structure": "a calculated one from the Alexandria database"}, "values": {"filled_shells": {"La 5d": {"electrons_per_atom": 1.1, "centre_eV": -2.23, "lower_mark_eV": -3.2, "upper_mark_eV": -0.9}, "La 4f": {"electrons_per_atom": 0.2, "centre_eV": -1.33, "lower_mark_eV": -2.6, "upper_mark_eV": -0.4}, "Ti 3d": {"electrons_per_atom": 2.0, "centre_eV": -2.52, "lower_mark_eV": -3.9, "upper_mark_eV": -1.1}, "O 2p": {"electrons_per_atom": 4.8, "centre_eV": -1.77, "lower_mark_eV": -3.5, "upper_mark_eV": -0.4}}, "shares_within_0.3_eV_of_the_valence_band_top_percent": {"O 2p": 93, "Ti 3d": 3, "La 5d": 1, "La 4f": 1, "the rest": 2}, "shares_within_0.3_eV_of_the_conduction_band_bottom_percent": {"Ti 3d": 80, "O 2p": 14, "La 5d": 2, "La 4f": 1, "the rest": 3}, "shares_of_the_highest_filled_state_percent": {"O 2p": 93, "Ti 3d": 4, "La 5d": 1, "La 4f": 1, "the rest": 2}, "shares_of_the_lowest_empty_state_percent": {"Ti 3d": 81, "O 2p": 13, "La 5d": 2, "La 4f": 1, "the rest": 4}}, "ground_state": {"method": "r²SCAN", "program": "our DFT code", "energy_above_hull_meV_per_atom": 90, "magnetic_order": "none"}, "notes_on_the_results": {"notes": ["The remaining notes are on the crystal's structure and ground state.", "The crystal's relaxation moved far from the starting structure.", "Another structure of this formula, one from the Materials Project in space group C2, lies 60 meV per atom below the crystal."]}, "run_times": {"this_property": ["Our DFT code, r²SCAN single point with density of states (28 atoms, 60 k-points, 490-point k-mesh for the density of states): 2.2 min on 16 vCPUs (AMD EPYC)."]}}